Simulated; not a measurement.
{"film": "MoSi2", "face": "tetragonal MoSi₂(112)", "precursor": "MoF6", "co_reactants": ["SiH4"], "about": "A calculated cycle of thermal atomic layer deposition (ALD), in growth on one face of the film itself, so it says nothing of nucleation on another material. Its values are calculated, and use a measurement only where they say so. The precursor and the process may never have been tried, and volatility wasn't calculated. * marks an adsorbed species, (g) a gas and (s) a solid. Formulas show which atoms are joined, and no multiple bonds.", "caveat": "In rev-vdW-DF2's tests of this slab with Cl, CO and an adatom, a finer k-mesh than the energies' moved an energy of adsorption by up to 0.02 eV (1.8%), a wider cell (where the site was the same) by 0.03 eV (2.3%), and more held layers by 0.09 eV (7.4%), where the percentages are of those energies' mean size. Its outer atoms shift off their symmetric places, in patterns that lie within 0.02 eV a cell of one another. The film is taken to be this form of the crystal, though it may grow in another, or be amorphous.", "series": ["Thermal ALD on tetragonal MoSi₂(112) with SiH4, in which the metal's precursor changes", "Thermal ALD on tetragonal MoSi₂(112) from MoF6, in which the co-reactant changes", "Thermal ALD from MoF6 and SiH4, in which the film or its face changes"], "conditions": "MoF6 at 10 Pa for 2 s, then SiH4 at 100 Pa for 10 s, each followed by 5 s in vacuum.", "method": {"slab": "The slab was cut from the crystal at rev-vdW-DF2's lattice (a = 3.215, c = 7.867 Å), and is 8.3 Å thick, with its lowest 57% of atoms held and Si outermost. In rev-vdW-DF2 it had the lowest surface energy of 19 endings of 9 low-index faces that aren't polar, each in its smallest cell, at chemical potentials midway between those of the film's equilibria with its two neighbouring solids.", "dft": "Plane-wave PAW DFT in our DFT code. Each adsorbed fragment and each step was calculated alone on a slab about 11 to 14 Å wide. Learned potentials proposed poses and paths, and rev-vdW-DF2 gave the structures and the adsorbates' harmonic vibrations. r²SCAN+rVV10, optB88-vdW and RPBE are single points on those. optB88-vdW is close kin to rev-vdW-DF2, so their agreement shows little. RPBE has no dispersion, and can leave a molecule unbound on those structures, which acts as a false barrier to its landing, so its kinetics means little for bulky precursors.", "network": "The steps were listed by rule: the loss of each ligand, the scissions of small fragments, chosen transfers of H and of ligands, and the ways to volatile products. A step outside that list may be faster. A metal complex or silane that any of our cycles doses is taken only in the pose in which it lands, even where a step makes it on the face. Some have a form that is lower by 0.2 to about 2 eV, so such a step can be far too slow.", "rates": "Harmonic transition-state theory, on the adsorbates' own modes less a saddle's lowest, with those under 50 cm⁻¹ raised to that, and ideal gases with their full entropy. There's no tunnelling, and equivalent paths count once. Diffusion and a molecule's landing in its adsorbed state are assumed to have no barrier. An atom joins or leaves a solid, with no barrier, as a bare adatom. On a flat face a lone one usually lies well above the solid, so the last ligand may leave more easily at a real step or island. A metal atom can also do so with one of the face's O, as at a kink, and in a further run with one halogen. Either can give etching, which may or may not be real. Where DFT's layers of a compound film's own elements, or of Al or Zn, gather into islands, atoms also pass straight between those and the solids, which can speed etching as well as growth, though a step's values are a lone adatom's. Other atoms first have to leave theirs.", "simulation": "Our own mean-field rate equations, with 15 sites a nm² and nothing fitted to measurements, ran from the clean face for up to 100 cycles. Residues can go on building up for thousands, so even a growth that isn't marked as still changing may later fall, or stop. By-products never return, one with a metal, Si or B but no C or H leaves no faster than its vapour pressure in that functional allows (where it isn't also a reactant, and the calculated solids and 100 Pa of O2 can make it up; RPBE's is often many powers of ten above the others', and can give false etching), and the face keeps its structure. In a cycle, residues stay on top and block the face, and a solid that their chemical potentials favour is only noted. The precursor was also run by itself, on the steps that all its cycles on this face share, and once more with its metal's carbides, nitrides, oxides and phosphides free to grow and one atomic layer of the film within reach. Any carbon of its own can also become graphite, with no barrier, in a third such run, and in no other. In those three its own O, and its N except on a nitride, are crowded as its other fragments are. No other solid has a surface of its own, so the model can miss the growth of an oxide that ends a real window. The cycles ended sooner only where they repeated exactly, or were very slow to integrate. Any others are marked as still changing if their deposit varied by over 5% plus 0.005 atoms a nm² in the last 30, unless they swing. A swing's mean can depend on the time steps. The metal and each calculated compound of the film's two elements can grow, with no barrier to nucleation or to mixing, though a bare metal atom reaches a compound only through its pure solid, and one atomic layer of the earlier film can react in each cycle, or in the whole of a reactant's run by itself. Many windows rest on that depth. Si or B that nothing takes up stays adsorbed, so its dose limits itself by assumption. Bare foreign adatoms that are under 1e-20 a site name no solid, unless the face also holds islands of them, or bare carbon chains.", "crowding": "A fragment's binding weakens as in DFT's layers of it, or of one with the same two or more atoms other than H, and steeply beyond the densest, which a small cell can make too sharp for a large ligand. Any other, and NH3, is raised by the layer's spreading pressure times its van der Waals footprint, and if it's volatile by at most its binding. Any attraction in DFT's layers is left out, unless single atoms gather into islands. A gas with a calculated vapour pressure counts as volatile above 1e-4 Pa, a sharp switch that can itself start or stop the growth. Only this cycle's own layers lend their curves, so another cycle on this face may crowd the same fragment differently. A molecule that may lie on top of the layer takes almost no room, so one that evaporates slowly can pile up past a layer. A metal complex's saddle is raised as its reactants are, and any other by the mean of its two sides. There are no hydrogen bonds between unlike species, so NH3 and H2O are hindered too much. In 5678 of our rev-vdW-DF2 calculations of a fragment or a saddle in a layer of another, made after this rule was chosen, the mean rise was 0.52 eV, and 0.80 eV by this rule, whose mean error was 0.50 eV (77% of the rises' mean size). 40% of those layers were of O, CO, Cl or F, and 75% on pure metals. A full layer can jam, since a step's products need their whole size in it, which can give a false lack of growth. Growth can be very sensitive to those sizes: making one residue 7% smaller cut one cycle's a hundredfold, and giving fragments that differ only in H their own sizes, in place of one, moved some onsets by over 200 K, in several functionals alike. The model also assumes that H crowds only H, that bare metal atoms crowd only each other, that a co-reactant's own O, N, halogen, Si, B, Al or Zn species crowd only each other (but for O beside a halide or oxide precursor), and that all the rest crowd each other. In DFT's layers those groups do crowd each other. The assumption stands in for a real layer's defects and for reactions on top of it, so the groups' amounts can add up to more than a real face holds. One further run has a single group."}, "checks_against_measurements": ["This model missed our pass mark against published processes (70% of each outcome right, and temperatures within 50 K, better than guessing their median and 75% in order). So did an earlier version, whose cases guided its changes. It ran at its own doses, on flat faces, and is fitted to no case, but wasn't built blind to any. Growth counted, self-limited or not, at any temperature that the paper tried, unless one foreign solid stayed favoured. The figures are rev-vdW-DF2's. Its new cases are too few for a pass. Of 6 processes that grew the metal, it grew it in 3, but all of those are just old cases with one more dose. In 6 that grew an oxide or a nitride, it grew no metal, but nothing else either. For 7 precursors, its temperatures of decomposition were a mean 219 K from the published ones (42% of the absolute temperature; +162 K with its sign), or 120 K (23%; +40 K) if their carbon can become graphite, against 85 K for guessing their median. Many of the published ones are only upper bounds, and one is disputed. On the old cases, which are no test of the changes, it grew the metal in 19 of the 24 that did (RPBE in 4, and rev-vdW-DF2 in 2 if every adsorbate crowds every other), and wrongly in 3 of the 11 that didn't. It was off by 78 K (16%; +58 K) in 18 lowest reported temperatures of growth, against 47 K for guessing, and by 267 K (50%; +255 K) in 8 of decomposition, or 126 K (24%; +37 K) with graphite, against 86 K. Temperatures outside 50 to 650 °C count as those ends, and without graphite 9 of the 15 precursors didn't decompose below 650 °C. Most of the processes that grew the metal burn the ligands of Ru, Rh or Ir, and none confirms the model's growth from a chloride, or of a silicide or an aluminide.", "Against the tabulated enthalpies of 26 whole reactions of 12 precursors (halides, carbonyls and RuO₄), for each molecule of precursor, the mean absolute error was 1.57 eV (47% of the mean size) in rev-vdW-DF2, 1.59 (47%) in r²SCAN+rVV10, 1.94 (57%) in optB88-vdW and 1.76 (52%) in RPBE. Every one was too far uphill in every method, so the methods' spread doesn't show this error. VASP repeated three of them in all but RPBE, and was a further 0.05 to 0.36 eV uphill (2% to 13% of the error). In rev-vdW-DF2, 93 differences between them of over 0.3 eV (5.1 on average) were 15% off, and 95% had the right sign. So rev-vdW-DF2 missed our pass mark (0.5 eV and 15%). For 3 that burn two precursors' ligands, the mean absolute error was 5.53 eV (8.9% of the mean size) in rev-vdW-DF2, 4.46 (7.1%) in r²SCAN+rVV10, 5.67 (9.1%) in optB88-vdW and 4.88 (7.8%) in RPBE. So rev-vdW-DF2 missed our pass mark (the same).", "Against 15 barriers of small molecules on Ru, Rh, Ir and NiAl, derived from measurements (three are those of functionals that match molecular beams, one of them RPBE), the mean absolute error was 0.41 eV (46% of the mean size) in rev-vdW-DF2, 0.50 (55%) in r²SCAN+rVV10, 0.35 (39%) in optB88-vdW and 0.16 (18%) in RPBE. On average rev-vdW-DF2 put the 7 from the gas 0.56 eV (77%) too low, the 5 splittings on the surface 0.29 eV (31%) too low and the 3 recombinations 0.28 eV (22%) too high. In rev-vdW-DF2, 29 differences between them of over 0.2 eV (0.87 on average) were 58% off, and 86% had the right sign. So rev-vdW-DF2 missed our pass mark (0.2 eV and 25%, with differences under 50% off and 85% right in sign). RPBE met it. Trends between faces are barely tested. No measured case had a halogen, a precursor or a large ligand, or was on Mo or a silicide.", "Against 9 binding energies of H, O and small molecules on Ru, Rh and Ir, derived from measurements, the mean absolute error was 0.33 eV (29% of the mean size) in rev-vdW-DF2, 0.49 (43%) in r²SCAN+rVV10, 0.33 (29%) in optB88-vdW and 0.29 (25%) in RPBE. In rev-vdW-DF2, all of them were too strong. RPBE's error is mostly that of NH₃ and two alkanes, which it binds too weakly or not at all. In rev-vdW-DF2, 7 differences between them of over 0.2 eV (0.61 on average) were 25% off, and 100% had the right sign. So rev-vdW-DF2 missed our pass mark (0.2 eV and 25%, with differences under 50% off and 85% right in sign). Trends between faces are barely tested. No measured case had a halogen, a precursor or a large ligand, or was on Mo or a compound."], "this_network": {"fragments": 27, "steps": {"with a saddle": 30, "with no saddle on their lowest proposed path": 2, "with an estimated top": 3, "dropped, since a fragment of theirs falls apart by itself": 1}, "layers": 7}, "how_steps_are_given": "Each functional's list is the reaction energy and the barrier (electronic, in eV), and log10 of the rate constant per second at 200, 300 and 400 °C. All are for the bare face, and count from reactants that lie apart, so crowding changes them. A rate is the constant times each reactant's coverage, and a landing's is for one site at its dose's pressure. The bonds and the prefactor are rev-vdW-DF2's, and the prefactor goes with the electronic barrier at 300 °C. The lists of fastest steps rank only scissions, chosen transfers and desorption, and not additions or most other reverse steps, which may be faster.", "cycle": {"simulation": "rev-vdW-DF2's at 350 °C", "outcome": "self-limited growth; a dose converts or removes nearly all of the main solid within reach, so the amounts may depend on that assumed depth", "its last cycle's balance for each Mo atom, to two figures, without traces but with side reactions, which an endless supply of gas can make huge": "15 MoF6(g) + 7.6 SiH4(g) → MoSi2(s) + 14 MoF5(g) + 0.14 MoF4(g) + 4.6 SiF4(g) + 0.11 SiHF3(g) + 0.86 SiF2(g) + 15 H2(g)", "route": "One closed route along that cycle's net flows, for one unit of MoSi2. Others run beside it, so its net reaction needn't be the balance.", "net": {"reaction": "MoF6(g) + 7/2 SiH4(g) → MoSi2(s) + 3/2 SiF4(g) + 7 H2(g)", "electronic energy, and free energy at 200, 300 and 400 °C with each gas at 1 bar, in eV": {"rev-vdW-DF2": [-8.1, -10.16, -10.55, -10.95], "r²SCAN+rVV10": [-8.6, -10.66, -11.05, -11.45], "optB88-vdW": [-7.54, -9.59, -9.98, -10.39], "RPBE": [-7.21, -9.26, -9.65, -10.06]}, "agreement": "The functionals agree on the sign at 300 °C, where they differ by up to 1.40 eV, or 14% of its mean size.", "by_other_methods": {"about": "Enthalpy at 298 K, partly from measurement. The gases and the solid's free atoms are in each method, in Gaussians, with rev-vdW-DF2's vibrations. The atoms condense by their elements' measured enthalpies of sublimation (CRC Handbook, 2000), and a compound forms from its elements in rev-vdW-DF2. It has no spin–orbit coupling, whose lowering of a heavy atom would put deposition further downhill. No rate or simulation uses it. Against the tabulated enthalpies of 12 reductions of gaseous halides and oxides by H₂, the mean absolute error was 0.46 eV (20% of the mean size) in ωB97M-V, 0.55 (23%) in ωB97M(2) and 0.35 (15%) in CCSD(T). So ωB97M-V missed our pass mark (0.5 eV and 15%). On the 26 reactions by which the slabs' methods were checked, the mean absolute error was 0.72 eV (21% of the mean size) in ωB97M-V, 0.85 (25%) in ωB97M(2) and 0.32 (9.4%) in CCSD(T). On the 3 that burn ligands, the mean absolute error was 1.68 eV (2.7% of the mean size) in ωB97M-V, 1.68 (2.7%) in ωB97M(2) and 0.32 (2.1%) in CCSD(T) (on the 1 that gave a value). No scored case had Rh or Ir.", "enthalpy_at_25_°C_eV": {"CCSD(T)": -11.29, "ωB97M-V": -10.39, "ωB97M(2)": -10.0}}}, "doses": [{"dose": "MoF6", "sum": "MoF6(g) + 3/2 Si* → Mo(s) + 3/2 SiF4(g)", "steps": [{"step": "MoF6(g) → MoF6*", "rev-vdW-DF2": [-2.46, 0.0, 3.7, 3.7, 3.7], "r²SCAN+rVV10": [-3.16, 0.0, 3.7, 3.7, 3.7], "optB88-vdW": [-2.69, 0.0, 3.7, 3.7, 3.7], "RPBE": [-1.92, 0.0, 3.7, 3.7, 3.7]}, {"step": "MoF6* → MoF5* + F*", "rev-vdW-DF2": [-1.19, 9.2, 9.8, 10.2], "r²SCAN+rVV10": [-1.44, 0.43, 8.1, 8.9, 9.5], "optB88-vdW": [-1.14, 0.35, 9.0, 9.6, 10.1], "RPBE": [-0.88, 0.4, 8.5, 9.2, 9.7], "bonds_at_the_saddle": "Mo–F 3.31 Å", "log10_prefactor": 12.7}, {"step": "MoF5* → MoF4* + F*", "note": "In DFT further bonds parted beyond its top.", "rev-vdW-DF2": [-0.96, 0.16, 10.9, 11.2, 11.4], "r²SCAN+rVV10": [-0.97, 0.27, 9.8, 10.3, 10.6], "optB88-vdW": [-0.94, 0.16, 10.9, 11.2, 11.4], "RPBE": [-1.08, 0.19, 10.5, 10.9, 11.1], "bonds_at_the_saddle": "Mo–F 2.96 Å", "log10_prefactor": 12.6}, {"step": "MoF4* → MoF3* + F*", "rev-vdW-DF2": [-1.14, 0.09, 11.4, 11.6, 11.7], "r²SCAN+rVV10": [-0.86, 0.23, 9.9, 10.3, 10.6], "optB88-vdW": [-1.03, 0.1, 11.3, 11.5, 11.6], "RPBE": [-1.03, 0.24, 9.8, 10.3, 10.6], "bonds_at_the_saddle": "Mo–F 2.27 Å", "log10_prefactor": 12.3}, {"step": "MoF3* → MoF2* + F*", "note": "In DFT further bonds parted beyond its top.", "rev-vdW-DF2": [-0.35, 0.06, 12.3, 12.5, 12.5], "r²SCAN+rVV10": [-0.31, 0.1, 12.0, 12.1, 12.3], "optB88-vdW": [-0.5, 0.04, 12.5, 12.6, 12.7], "RPBE": [-0.39, 0.02, 12.8, 12.8, 12.8], "bonds_at_the_saddle": "Mo–F 2.65 Å", "log10_prefactor": 13.0}, {"step": "MoF2* → MoF* + F*", "note": "Its lowest proposed path had no saddle. Any further barrier is the height of a pose on that path over the lowest one.", "rev-vdW-DF2": [-2.16, 0.0, 13.0, 13.1, 13.1], "r²SCAN+rVV10": [-2.35, 0.0, 13.0, 13.1, 13.1], "optB88-vdW": [-2.0, 0.0, 13.0, 13.1, 13.1], "RPBE": [-2.42, 0.0, 13.0, 13.1, 13.1], "log10_prefactor": 13.1}, {"step": "MoF* → Mo* + F*", "rev-vdW-DF2": [0.08, 0.64, 5.5, 6.7, 7.5], "r²SCAN+rVV10": [0.02, 0.63, 5.7, 6.8, 7.6], "optB88-vdW": [0.08, 0.65, 5.4, 6.6, 7.4], "RPBE": [0.11, 0.72, 4.7, 6.0, 6.9], "bonds_at_the_saddle": "Mo–F 2.05 Å", "log10_prefactor": 12.3}, {"step": "Si* + F* → SiF*", "times": "3/2", "rev-vdW-DF2": [0.63, 1.27, -0.7, 1.7, 3.3], "r²SCAN+rVV10": [0.6, 1.49, -3.0, -0.2, 1.7], "optB88-vdW": [0.64, 1.28, -0.7, 1.7, 3.3], "RPBE": [0.65, 1.35, -1.5, 1.0, 2.8], "bonds_at_the_saddle": "F–Si 1.80 Å", "log10_prefactor": 12.9}, {"step": "SiF* + F* → SiF2*", "times": "3/2", "rev-vdW-DF2": [0.12, 0.74, 4.3, 5.7, 6.7], "r²SCAN+rVV10": [0.14, 0.79, 3.8, 5.3, 6.3], "optB88-vdW": [0.02, 0.74, 4.4, 5.7, 6.7], "RPBE": [0.19, 0.9, 2.6, 4.3, 5.5], "bonds_at_the_saddle": "Si–F 1.75 Å", "log10_prefactor": 12.2}, {"step": "SiF2* + F* → SiF3*", "times": "3/2", "rev-vdW-DF2": [-0.02, 0.38, 8.6, 9.3, 9.8], "r²SCAN+rVV10": [0.03, 0.45, 7.8, 8.6, 9.2], "optB88-vdW": [-0.07, 0.41, 8.2, 9.0, 9.5], "RPBE": [-0.19, 0.46, 7.7, 8.6, 9.2], "bonds_at_the_saddle": "F–Si 2.03 Å", "log10_prefactor": 12.6}, {"step": "SiF3* + F* → SiF4*", "times": "3/2", "note": "Its top is the highest of several saddles.", "rev-vdW-DF2": [0.97, 1.8, -6.9, -3.6, -1.3], "r²SCAN+rVV10": [1.02, 1.93, -8.3, -4.7, -2.2], "optB88-vdW": [0.98, 1.78, -6.8, -3.5, -1.1], "RPBE": [0.93, 2.09, -10.0, -6.1, -3.4], "bonds_at_the_saddle": "Si–F 1.79 Å", "log10_prefactor": 12.2}, {"step": "SiF4* → SiF4(g)", "times": "3/2", "rev-vdW-DF2": [0.22, 0.22, 13.0, 13.1, 13.1], "r²SCAN+rVV10": [0.26, 0.26, 12.5, 12.8, 13.0], "optB88-vdW": [0.29, 0.29, 12.3, 12.6, 12.8], "RPBE": [-0.08, 0.0, 13.0, 13.1, 13.1], "log10_prefactor": 15.0}, {"step": "Mo* → Mo(s)", "reaction_energy_eV": {"rev-vdW-DF2": -0.7, "r²SCAN+rVV10": -0.64, "optB88-vdW": -0.71, "RPBE": -0.48}}]}, {"dose": "SiH4", "sum": "Mo(s) + 7/2 SiH4(g) → MoSi2(s) + 7 H2(g) + 3/2 Si*", "steps": [{"step": "SiH4(g) → SiH4*", "times": "7/2", "rev-vdW-DF2": [-0.23, 0.0, 5.2, 5.1, 5.1], "r²SCAN+rVV10": [-0.22, 0.0, 5.2, 5.1, 5.1], "optB88-vdW": [-0.28, 0.0, 5.2, 5.1, 5.1], "RPBE": [0.1, 0.1, 3.1, 3.6, 3.9]}, {"step": "SiH4* → SiH3* + H*", "times": "7/2", "rev-vdW-DF2": [-1.08, 0.46, 6.4, 7.2, 7.7], "r²SCAN+rVV10": [-1.25, 0.39, 7.2, 7.8, 8.3], "optB88-vdW": [-1.06, 0.55, 5.5, 6.4, 7.0], "RPBE": [-1.09, 0.6, 5.0, 6.0, 6.7], "bonds_at_the_saddle": "Si–H 1.83 Å", "log10_prefactor": 11.2}, {"step": "SiH3* → SiH2* + H*", "times": "7/2", "rev-vdW-DF2": [-0.35, 0.28, 8.9, 9.3, 9.6], "r²SCAN+rVV10": [-0.47, 0.24, 9.2, 9.6, 9.9], "optB88-vdW": [-0.28, 0.4, 7.5, 8.2, 8.7], "RPBE": [-0.2, 0.49, 6.6, 7.4, 8.0], "bonds_at_the_saddle": "Si–H 1.99 Å", "log10_prefactor": 11.7}, {"step": "SiH2* → SiH* + H*", "times": "7/2", "rev-vdW-DF2": [-0.22, 0.57, 6.9, 7.9, 8.6], "r²SCAN+rVV10": [-0.29, 0.65, 6.1, 7.3, 8.1], "optB88-vdW": [-0.13, 0.63, 6.4, 7.4, 8.2], "RPBE": [-0.25, 0.64, 6.2, 7.3, 8.1], "bonds_at_the_saddle": "Si–H 2.00 Å", "log10_prefactor": 13.0}, {"step": "SiH* → Si* + H*", "times": "7/2", "rev-vdW-DF2": [-0.4, 0.44, 8.8, 9.6, 10.1], "r²SCAN+rVV10": [-0.34, 0.53, 7.9, 8.8, 9.5], "optB88-vdW": [-0.42, 0.46, 8.6, 9.4, 10.0], "RPBE": [-0.44, 0.44, 8.8, 9.6, 10.1], "bonds_at_the_saddle": "Si–H 1.57 Å", "log10_prefactor": 13.4}, {"step": "1/2 Mo(s) + Si* → 1/2 MoSi2(s)", "times": "2", "reaction_energy_eV": {"rev-vdW-DF2": -0.72, "r²SCAN+rVV10": -0.85, "optB88-vdW": -0.66, "RPBE": -0.72}}, {"step": "2 H* → H2*", "times": "7", "rev-vdW-DF2": [0.98, 1.68, -3.9, -0.9, 1.2], "r²SCAN+rVV10": [1.19, 1.86, -5.8, -2.5, -0.1], "optB88-vdW": [1.0, 1.76, -4.7, -1.6, 0.6], "RPBE": [0.97, 1.75, -4.6, -1.5, 0.7], "bonds_at_the_saddle": "H–H 0.95 Å", "log10_prefactor": 13.8}, {"step": "H2* → H2(g)", "times": "7", "rev-vdW-DF2": [0.06, 0.06, 11.5, 11.4, 11.4], "r²SCAN+rVV10": [0.06, 0.06, 11.5, 11.5, 11.4], "optB88-vdW": [0.08, 0.08, 11.3, 11.3, 11.2], "RPBE": [-0.02, 0.0, 12.3, 12.1, 12.0], "log10_prefactor": 12.0}]}]}, "competing_reactions": {"fastest_steps_of_each_reactant_and_ligand": {"MoF6*": [{"step": "MoF6* → MoF5* + F*", "values": "as above"}, {"step": "MoF6* + SiH3* → MoF5* + SiH3F*", "note": "Its top is the highest of several saddles.", "rev-vdW-DF2": [-0.08, -5.0, -2.0, 0.1], "r²SCAN+rVV10": [-0.17, 1.85, -7.5, -4.1, -1.7], "optB88-vdW": [-0.03, 1.62, -5.0, -2.1, 0.1], "RPBE": [0.28, 1.68, -5.7, -2.6, -0.4], "bonds_at_the_saddle": "Mo–F 2.19 Å, F–Si 1.79 Å", "log10_prefactor": 12.2}, {"step": "MoF6* → MoF6(g)", "rev-vdW-DF2": [2.46, 2.46, -10.7, -6.3, -3.2], "r²SCAN+rVV10": [3.16, 3.16, -18.1, -12.4, -8.4], "optB88-vdW": [2.69, 2.69, -13.1, -8.3, -4.9], "RPBE": [1.92, 1.92, -4.9, -1.5, 0.8], "log10_prefactor": 15.3}], "SiH4*": [{"step": "SiH4* → SiH4(g)", "rev-vdW-DF2": [0.23, 0.23, 11.5, 11.7, 11.8], "r²SCAN+rVV10": [0.22, 0.22, 11.5, 11.8, 11.9], "optB88-vdW": [0.28, 0.28, 11.0, 11.3, 11.5], "RPBE": [-0.1, 0.0, 13.0, 13.1, 13.1], "log10_prefactor": 13.7}, {"step": "SiH4* → SiH3* + H*", "values": "as above"}, {"step": "SiH4* + F* → SiH3* + HF*", "rev-vdW-DF2": [0.9, 1.93, -8.2, -4.8, -2.4], "r²SCAN+rVV10": [0.94, 2.02, -9.2, -5.6, -3.1], "optB88-vdW": [0.99, 2.05, -9.5, -5.9, -3.3], "RPBE": [0.83, 2.05, -9.5, -5.9, -3.3], "bonds_at_the_saddle": "Si–H 1.87 Å, H–F 1.26 Å", "log10_prefactor": 12.1}]}, "the_precursor_alone": {"about": "One dose and purge of the precursor on the clean face at 400 °C, in rev-vdW-DF2's simulation.", "gases_given_off_less_taken_up_per_nm2": {"MoF6(g)": -42, "MoF5(g)": 38, "SiF4(g)": 10, "MoF4(g)": 0.79}, "left_on_each_nm2": {"F*": 19}, "one_of_its_routes": "MoF6(g) → MoF5(g) + F*", "steps": [{"step": "MoF6(g) → MoF6*", "values": "as above"}, {"step": "MoF6* → MoF5* + F*", "values": "as above"}, {"step": "MoF5* → MoF5(g)", "rev-vdW-DF2": [2.75, 2.75, -10.2, -5.3, -1.9], "r²SCAN+rVV10": [3.41, 3.41, -17.3, -11.1, -6.8], "optB88-vdW": [2.87, 2.87, -11.5, -6.4, -2.8], "RPBE": [1.73, 1.73, 0.6, 3.7, 5.8], "log10_prefactor": 18.9}]}, "by_thermodynamics": {"about": "Each reactant's most favourable overall reaction by itself or with the film, whatever its rate, among the calculated solids and this network's gases, by rev-vdW-DF2's free energy at 300 °C.", "MoF6": {"reaction": "3/2 MoSi2(s) + MoF6(g) → 1/2 Mo5Si3(s) + 3/2 SiF4(g)", "electronic energy, and free energy at 200, 300 and 400 °C with each gas at 1 bar, in eV": {"rev-vdW-DF2": [-5.4, -5.75, -5.83, -5.9], "r²SCAN+rVV10": [-5.92, -6.27, -6.35, -6.42], "optB88-vdW": [-5.6, -5.95, -6.03, -6.1], "RPBE": [-5.25, -5.61, -5.68, -5.76]}, "agreement": "The functionals agree on the sign at 300 °C, where they differ by up to 0.67 eV, or 11% of its mean size."}, "SiH4": {"reaction": "SiH4(g) → Si(s) + 2 H2(g)", "electronic energy, and free energy at 200, 300 and 400 °C with each gas at 1 bar, in eV": {"rev-vdW-DF2": [-0.24, -0.74, -0.84, -0.94], "r²SCAN+rVV10": [-0.18, -0.69, -0.78, -0.88], "optB88-vdW": [-0.2, -0.7, -0.8, -0.9], "RPBE": [0.0, -0.51, -0.6, -0.7]}, "agreement": "The functionals agree on the sign at 300 °C, where they differ by up to 0.24 eV, or 32% of its mean size."}}, "decomposition_in_the_gas": {"method": "Single points in Gaussian bases in our DFT code, on PBE0-D3(BJ) structures, for the single steps that a search with the learned potential OrbMol-v2 found likeliest. Saddles have transition-state theory's rates, and bonds that break without one a ceiling, from rejoining at every collision. The rates are for 10 Pa of the vapour in 100 Pa of N2, and are forward ones alone, so less is lost where the products rejoin. Surfaces, chains and routes of several steps aren't counted, and can be far faster. Against 5 measured rates of silanes' and aluminium alkyls' eliminations at high pressure, the rates were off by a mean factor of 18.1 in ωB97M-V, 19.8 in PBE0-D3(BJ) and 86.0 in r²SCAN-D4. As free-energy barriers, in ωB97M-V, 8 differences between them of over 0.2 eV (0.68 on average) were 29% off, and 100% had the right sign. So ωB97M-V missed our pass mark (tenfold, with differences under 50% off and 85% right in sign). No transition metal's rate was checked, nor the slowing at low pressure. These rates aren't in the simulation.", "MoF6": {"fastest_at_400_°C": "MoF6 → MoF5 + F", "log10 of a ceiling on the calculated channels' forward rate per second at 200, 300 and 400 °C": {"ωB97M-V": [-19.4, -12.8, -8.2], "PBE0-D3(BJ)": [-20.0, -13.2, -8.6], "r²SCAN-D4": [-26.0, -18.2, -12.8], "ωB97M(2)": [-21.4, -14.5, -9.6], "CCSD(T)": [-19.9, -13.2, -8.6]}}, "SiH4": {"fastest_at_400_°C": "SiH4 → SiH2 + H2", "doubts": ["This molecule is one of the check's. At 837 °C and high pressure, ωB97M-V's rate for single molecules is 7.4 times too slow."], "log10 of the calculated channels' forward rate per second at 200, 300 and 400 °C": {"ωB97M-V": [-13.9, -9.4, -6.3], "PBE0-D3(BJ)": [-14.8, -10.2, -6.9], "r²SCAN-D4": [-15.2, -10.5, -7.2], "ωB97M(2)": [-14.9, -10.2, -7.0], "CCSD(T)": [-14.4, -9.8, -6.7]}}}}, "simulated_growth": {"about": "Simulated every 25 °C. Growth is the metal's atoms a nm² in the last cycle, and counts from 0.15. It's unlimited, as in chemical vapour deposition, if it's over 30 or if a dose of the precursor by itself still deposits over a quarter as much after 200 to 1,900 s of it, on the shared steps, which lack any traps or routes that this cycle's add. That deposit may then still be changing, by tenfold or more. What one reactant deposits otherwise is named at about that share, and etching is a net loss of the metal. Such rates assume an endless supply of gas. Self-limited growth needn't be saturated, since the cycle may clear the residues that stop a reactant by itself. A window is where growth is self-limited, the metal's share of the deposit is within 9 at.% of the film's, the precursor doesn't go on depositing with its residues, and no foreign solid is named. One is named only if it's favoured at the end of every dose (in unlimited growth, of the precursor's), among the elements and the incomplete set of compounds, nearly all binary, that were calculated. The face also has to hold over one atom a nm² of each of its foreign elements, even if only in whole ligands, so a solid may be favoured within a window too. Of several, the one that gains most for each of its atoms is named, though another may be more stable. All four functionals put every checked deposition from a halide, a carbonyl or RuO4 too far uphill, by about half of its enthalpy's mean size, so a lack of growth, or etching, may be false even where they agree.", "doubt": "In rev-vdW-DF2 at 250 to 400 °C a dose converts or removes nearly all of the main solid in the one layer within reach, so with a deeper reach it might go on. Near or below the simulated amounts of F* and Si*, DFT's layers rebuild the face or react, so their saturation is unsure, and a real face may go on reacting. Whether rev-vdW-DF2 has a window rests on which adsorbates are assumed to crowd each other.", "rev-vdW-DF2": {"°C": [100, 150, 200, 250, 300, 350, 400], "Mo in a cycle": [0, 0, 0.84, 1.8, 2.6, 3.8, 4.3], "Si in a cycle": [-0.059, 0, 0.27, 0.94, 5.3, 7.7, 8.7], "Mo from the precursor alone": [0, 0, 0, 0, 0, 0, 0], "still_changing_in_the_last_cycle": "75 and 150 °C", "where_the_film_loses_almost_only_Si,_which_can't_last": "50 and 100 to 125 °C", "at_175_°C_where_the_cycles_give_no_growth": {"left_on_each_nm2": {"F*": 14, "H*": 9.4, "SiF3*": 1.6}, "most_limiting_step": "SiH4* → SiH3* + H*, in the dose and purge of SiH4. Its barrier on the bare face is 0.46 eV. Made ten times faster both ways, it raises the growth a few cycles later from 0.13 to 0.62, the most of 17 tried that pile up no residue. Over the last 20 of 200 more cycles the mean growth is 0.62 with that haste, and 0.13 without."}}, "r²SCAN+rVV10": {"outcomes": {"50 to 100 °C": "no growth of MoSi2, with solid MoF3 favoured", "125 to 175 °C": "no growth of MoSi2", "200 to 275 °C": "self-limited growth, off the film's composition", "300 °C": "self-limited growth, off the film's composition; a dose converts or removes nearly all of the main solid within reach, so the amounts may depend on that assumed depth", "325 to 650 °C": "self-limited growth; a dose converts or removes nearly all of the main solid within reach, so the amounts may depend on that assumed depth"}, "°C": [100, 150, 200, 250, 300, 350, 400], "Mo in a cycle": [0, 0, 0.26, 1.6, 2.0, 2.5, 3.8], "Si in a cycle": [-0.017, -0.0067, 0.026, 0.79, 2.4, 4.9, 7.5], "Mo from the precursor alone": [0, 0, 0, 0, 0, 0, 0], "where_the_film_loses_almost_only_Si,_which_can't_last": "100 to 175 °C", "at_175_°C_where_the_cycles_give_no_growth": {"left_on_each_nm2": {"F*": 18, "H*": 9.7, "SiF3*": 2.0}, "most_limiting_step": "SiF3* + F* → SiF4*, in the dose and purge of MoF6. Its barrier on the bare face is 1.93 eV. Made ten times faster both ways, it raises the growth a few cycles later from 3.4e-06 to 0.016, the most of 27 tried that pile up no residue. Over the last 20 of 200 more cycles the mean growth is 0.0022 with that haste, and 2.9e-06 without."}}, "optB88-vdW": {"outcomes": {"50 to 175 °C": "no growth of MoSi2", "200 to 275 °C": "self-limited growth, off the film's composition", "300 °C": "self-limited growth, off the film's composition; a dose converts or removes nearly all of the main solid within reach, so the amounts may depend on that assumed depth", "325 to 650 °C": "self-limited growth; a dose converts or removes nearly all of the main solid within reach, so the amounts may depend on that assumed depth"}, "°C": [100, 150, 200, 250, 300, 350, 400], "Mo in a cycle": [0, 0, 0.2, 1.4, 1.9, 3.6, 4.6], "Si in a cycle": [0, 0, 0, 0.47, 2.1, 7.2, 9.2], "Mo from the precursor alone": [0, 0, 0, 0, 0, 0, 0], "still_changing_in_the_last_cycle": "125 °C", "where_the_film_loses_almost_only_Si,_which_can't_last": "50 to 75 °C", "at_175_°C_where_the_cycles_give_no_growth": {"left_on_each_nm2": {"F*": 18, "H*": 9.6, "SiF3*": 0.15}}}, "RPBE": {"outcomes": {"50 to 400 °C": "no growth of MoSi2", "425 to 475 °C": "etching", "500 to 650 °C": "etching; a dose converts or removes nearly all of the main solid within reach, so the amounts may depend on that assumed depth"}, "°C": [100, 150, 200, 250, 300, 350, 400], "Mo in a cycle": [0, 0, 0, 0, 0, 0, -0.095], "Si in a cycle": [-0.025, -0.046, 0, -0.0059, -0.075, 0, -0.19], "Mo from the precursor alone": [0, 0, 0, 0, 0, 0, 0], "still_changing_in_the_last_cycle": "100 °C", "where_the_film_loses_almost_only_Si,_which_can't_last": "75, 125 to 175 and 250 to 300 °C", "at_400_°C_where_the_cycles_give_no_growth": {"left_on_each_nm2": {"F*": 13, "H*": 0.064}}}, "rev-vdW-DF2, if every adsorbate crowds every other": {"50 to 275 °C": "no growth of MoSi2", "300 to 350 °C": "no growth of MoSi2, with solid MoF3 favoured", "375 °C": "no growth of MoSi2", "400 °C": "no growth of MoSi2, with solid MoF3 favoured", "425 °C": "no growth of MoSi2", "450 to 475 °C": "self-limited growth", "500 to 625 °C": "no growth of MoSi2", "650 °C": "etching"}, "rev-vdW-DF2, if a metal atom can join or leave the film with one halogen, as at a kink": {"50 to 175 °C": "no growth of MoSi2", "200 to 225 °C": "self-limited growth, off the film's composition", "250 to 275 °C": "self-limited growth, off the film's composition; a dose converts or removes nearly all of the main solid within reach, so the amounts may depend on that assumed depth", "300 to 650 °C": "self-limited growth; a dose converts or removes nearly all of the main solid within reach, so the amounts may depend on that assumed depth"}}, "one_simulated_cycle": {"about": "Cycle 4 of rev-vdW-DF2's simulation at 350 °C, on each nm². Only the largest amounts are given.", "doses": [{"dose": "MoF6", "gases_given_off_less_taken_up": {"MoF6(g)": -59, "MoF5(g)": 55, "SiF4(g)": 16, "MoF4(g)": 0.52, "HF(g)": 0.13, "H2(g)": 0.063}, "left_after_its_purge": {"F*": 16, "H*": 0.21}, "change_in_solids": {"MoSi2(s)": -5.0, "Mo(s)": 4.3, "Mo3Si(s)": 1.5}}, {"dose": "SiH4", "gases_given_off_less_taken_up": {"H2(g)": 58, "SiH4(g)": -29, "SiF2(g)": 3.3, "SiF4(g)": 1.9, "SiHF3(g)": 0.41, "HF(g)": 0.015, "SiH2F2(g)": 0.0068}, "left_after_its_purge": {"Si*": 7.3, "F*": 0.93, "H*": 0.47}, "change_in_solids": {"MoSi2(s)": 8.8, "Mo(s)": -4.3, "Mo3Si(s)": -1.5}}]}, "simulated_window_up_to_400_°C": {"rev-vdW-DF2": "300 to 400 °C", "r²SCAN+rVV10": "325 to 400 °C", "optB88-vdW": "325 to 400 °C", "RPBE": "none", "agreement": "The functionals disagree on whether there is one.", "rev-vdW-DF2, if every adsorbate crowds every other": "none", "rev-vdW-DF2, if a metal atom can join or leave the film with one halogen, as at a kink": "300 to 400 °C", "caveat": "Within rev-vdW-DF2's window, a long dose of the precursor by itself favours solid MoF3. It might go on decomposing on that solid, which the model can't show, so a real window may end far lower.", "self-limited growth, without the window's other conditions": {"rev-vdW-DF2": "200 to 400 °C", "r²SCAN+rVV10": "200 to 400 °C", "optB88-vdW": "200 to 400 °C", "RPBE": "none"}}}